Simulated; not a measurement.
{"formula": "AgZnGaSe3", "space_group": "Cm", "property": "piezoelectric response", "method": {"name": "r²SCAN+rVV10, from the Berry phases and stresses of strained cells, the Born charges and the vibrations at Γ, at 0 K, with the response to a field in r²SCAN", "program": "dft", "known_error": "In our tests of r²SCAN on three crystals like wurtzite, d₃₃ was 2 to 20% from the measured one, and a soft crystal's coefficients, or those whose electrons' and atoms' parts largely cancel, can be much further off."}, "notes": ["The coefficients are the independent ones of one domain, in Voigt's notation, with x along a and y in the plane of a and b. e is for a held strain, and d for a free crystal.", "The remaining notes are on the crystal's structure and ground state.", "r²SCAN+rVV10 puts Cu's and Ag's filled d levels too high, so such a compound's gap is typically 0.6 to 1.1 eV too narrow, and can close."], "caution": "Some of these results are doubtful; see the notes after them.", "values": {"largest_longitudinal_e_C_per_m2": 0.18, "largest_longitudinal_d_pC_per_N": 2.7, "largest_shear_d_pC_per_N": 5.2, "size_of_hydrostatic_d_pC_per_N": 0.5, "largest_longitudinal_g_mV_m_per_N": 31.2, "largest_thickness_coupling_k2_percent": 0.3, "largest_shear_thickness_coupling_k2_percent": 0.9, "largest_clamped_film_e31f_C_per_m2": 0.17, "largest_harvesting_figure_GPa": 0.3, "e_C_per_m2": {"e11": 0.17, "e12": -0.03, "e13": -0.08, "e15": -0.05, "e24": -0.01, "e26": -0.02, "e31": -0.02, "e32": 0.02, "e33": -0.08, "e35": -0.09}, "d_pC_per_N": {"d11": 2.7, "d12": -0.6, "d13": -1.9, "d15": -1.4, "d24": -1.1, "d26": -2.1, "d31": -0.1, "d32": 0.3, "d33": -0.7, "d35": -3.6}, "elastic_constants_GPa": {"C11": 109, "C12": 39.0, "C13": 50.3, "C22": 93.3, "C23": 47.6, "C33": 91.9, "C44": 24.4, "C55": 22.7, "C66": 15.1, "C15": -2.1, "C25": -6.6, "C35": 7.5, "C46": -7.5}}, "structure": {"cell": {"a": 13.524, "b": 3.984, "c": 5.9, "beta": 116.03}, "sites": [["Ag", "2a", 0, 0, 0], ["Zn", "2a", 0.3318, 0, 0.345], ["Ga", "2a", 0.6635, 0, 0.6589], ["Se", "2a", 0.1752, 0, 0.9169], ["Se", "2a", 0.4972, 0, 0.2873], ["Se", "2a", 0.8212, 0, 0.5713]], "relaxed_in": "r²SCAN+rVV10", "starting_structure": "a calculated one, made by putting other elements into a structure from the Materials Project or the Crystallography Open Database and relaxing it with the learned potential PET-OMat"}, "ground_state": {"method": "r²SCAN+rVV10", "program": "dft", "energy_above_hull_meV_per_atom": 21, "magnetic_order": "none"}, "notes_on_the_results": {"notes": ["The longitudinal e is largest in size along (x, y, z) = (−0.99, 0.00, 0.11), at −0.18 C/m². Of that, +0.70 comes from the electrons with the atoms held, and −0.88 from the atoms' shifts.", "A plate's most nearly longitudinal thickness vibration has a coupling k² of up to 0.3%, with the plate's normal along (x, y, z) = (−0.99, 0.00, 0.10). Along it, the static permittivity with the cell held is 9.8, and the stiffness against stretching is 109 GPa. A shear thickness vibration's k² is up to 0.9%, with the normal along (x, y, z) = (0.87, 0.00, 0.49). Its motion is along (x, y, z) = (−0.48, 0.00, 0.88), with an e of 0.15 C/m² in size and a stiffness at zero field of 28.6 GPa. The static permittivity along that normal is 10.0.", "In a film that its substrate holds in the plane, the transverse coefficient e₃₁,f, which is the charge on its faces for a stretch in the plane, is up to 0.17 C/m² in size, with the film's normal along (x, y, z) = (0.45, 0.00, 0.89). With that normal, e₃₁,f is +0.17 C/m² for a stretch along (x, y, z) = (0.89, 0.00, −0.45), against +0.06 for one across that. Of the +0.17, −0.71 comes from the electrons with the atoms held, and +0.88 from the atoms' shifts. The harvesting figure e₃₁,f²/ε is up to 0.3 GPa, with the normal along (x, y, z) = (0.45, 0.00, 0.89), where the film's relative permittivity is 10.2.", "In size, the largest longitudinal d is 2.7 pC/N, along (x, y, z) = (−1.00, 0.00, 0.07). The largest voltage coefficient g of a plate with electrodes on its faces, which is d over the free crystal's permittivity, both along its normal, is 31.2 mV m/N, along (x, y, z) = (−1.00, 0.00, 0.07). The largest shear coefficient of any cut is 5.2 pC/N in size, with the field along (x, y, z) = (0.88, 0.00, 0.47), and the shear in a plane that contains the field. The hydrostatic coefficient, which is the polarisation that an equal pressure on all sides gives, is 0.5 pC/N in size.", "The electrons' and the atoms' parts largely cancel, so e and the figures that follow from it are rough."]}, "run_times": {"this_property": ["r²SCAN+rVV10 finite-difference Γ-point phonons with their ground state (6 atoms, 315 k-points): 1.9 min on 16 vCPUs (AMD EPYC).", "r²SCAN DFPT permittivity and Born charges with their ground state (6 atoms, 315 k-points, further k-points of its own for the field's response): 45 s on 16 vCPUs (AMD EPYC).", "r²SCAN+rVV10 single point with Berry-phase polarisation, 9 runs (6 atoms, 1,152 k-points): 55 s to 1.7 min each on 16 vCPUs (AMD EPYC), summing to 11 min.", "Together these used 3.6 vCPU-hours."]}}